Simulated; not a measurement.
{"formula": "BaAg2Ta2O7", "space_group": "I4/mmm", "property": "phonon spectrum", "method": {"name": "harmonic phonons by finite displacements in r²SCAN", "program": "The DFT code for the forces and phonopy 4.13 for the interpolation, with our own scripts for the force constants and sums", "known_error": "In our tests of r²SCAN on insulators without moments, the highest optical frequency at Γ, without any longitudinal shift, was typically 1.3% from the measured one (91 crystals) and the entropy at 298 K 1.2% (62), with nine in ten within about 6 and 4%, but one soft polar mode was 30% too low."}, "notes": ["The force constants are from frozen waves at 4 distinct wavevectors, on a superlattice that is at least 7 Å across. One further wave was calculated apart, and the interpolation doesn't use it.", "The LO–TO splitting is from Born charges and ε∞ found by perturbation theory with r²SCAN.", "The sums over the modes are given whether or not the crystal survives to each temperature, and leave out anharmonicity and thermal expansion.", "An instability between the calculated wavevectors could be missed, as could a weak one to a uniform strain.", "The Debye temperature is that of a Debye spectrum with the same mean frequency, and can lie far from the usual one, which rests on the sound waves.", "The dispersion's lines are in the reciprocal axes of the conventional cell, and run from Γ up to the wave that doubles the primitive cell. A point with * is interpolated, which is least sure for the lowest branches, and can make a real mode imaginary. At ζ = 0 the longitudinal modes have their shift for that direction. On a superlattice under 10 Å across, a low mode with * can be off by half or more, as one was in our test of HfVGe. Here the interpolation may well make the lowest modes too soft.", "Wavevectors q are in the reciprocal axes of the conventional cell.", "The values leave out spin–orbit coupling.", "The remaining notes are on the crystal's structure and ground state.", "r²SCAN puts Cu's and Ag's filled d levels too high, so such a compound's gap is typically 0.8 to 1.5 eV too narrow, and can close."], "caution": "Some of these results are doubtful; see the notes after them.", "values": {"has_imaginary_modes": false, "highest_frequency_cm-1": 874, "optical_frequencies_at_gamma_cm-1": [26, 43, 43, 61, 61, 77, 94, 94, 107, 107, 143, 146, 146, 159, 196, 196, 231, 231, 285, 285, 285, 290, 305, 324, 324, 431, 474, 507, 507, 523, 523, 714, 765], "frequencies_at_zone_boundary_cm-1": {"q = (1/2, 1/2, 0)": [21, 21, 36, 37, 93, 125, 128, 128, 132, 167, 170, 174, 180, 196, 196, 202, 224, 228, 238, 268, 286, 318, 346, 367, 382, 388, 422, 424, 434, 454, 548, 558, 590, 591, 872, 874], "q = (0, 0, 1)": [24, 24, 26, 37, 37, 61, 61, 65, 82, 94, 94, 117, 117, 154, 156, 168, 168, 173, 173, 236, 236, 273, 273, 284, 306, 330, 330, 424, 431, 506, 506, 524, 524, 622, 750, 764], "q = (1/2, 0, 1/2)": [39, 43, 60, 60, 84, 84, 86, 87, 109, 117, 132, 144, 191, 194, 210, 211, 214, 240, 248, 258, 300, 324, 336, 343, 343, 347, 385, 388, 448, 464, 474, 493, 609, 609, 822, 824]}, "dispersion_cm-1": {"(ζ, 0, 0)": {"ζ = 0": [0, 0, 0, 26, 43, 43, 61, 61, 77, 94, 107, 107, 129, 143, 146, 159, 196, 196, 228, 231, 285, 285, 285, 290, 305, 317, 324, 410, 431, 474, 507, 507, 523, 704, 714, 765], "ζ = 1/2*": [38, 44, 60, 60, 84, 84, 86, 87, 108, 117, 132, 145, 190, 201, 209, 210, 211, 238, 240, 273, 294, 323, 336, 343, 344, 347, 385, 388, 448, 464, 474, 493, 608, 609, 822, 824], "ζ = 1": [24, 24, 26, 37, 37, 61, 61, 65, 82, 94, 94, 117, 117, 154, 156, 168, 168, 173, 173, 236, 236, 273, 273, 284, 306, 330, 330, 424, 431, 506, 506, 524, 524, 622, 750, 764]}, "(ζ, ζ, 0)": {"ζ = 0": [0, 0, 0, 26, 43, 43, 61, 61, 77, 94, 107, 107, 129, 143, 146, 159, 196, 196, 228, 231, 285, 285, 285, 290, 305, 317, 324, 410, 431, 474, 507, 507, 523, 704, 714, 765], "ζ = 1/4": [29, 33, 37, 83, 84, 87, 105, 117, 123, 160, 160, 165, 173, 179, 198, 203, 205, 234, 240, 252, 262, 272, 306, 328, 350, 387, 393, 405, 449, 456, 531, 545, 573, 641, 816, 824], "ζ = 1/2": [21, 21, 36, 37, 93, 125, 128, 128, 132, 167, 170, 174, 180, 196, 196, 202, 224, 228, 238, 268, 286, 318, 346, 367, 382, 388, 422, 424, 434, 454, 548, 558, 590, 591, 872, 874]}, "(0, 0, ζ)": {"ζ = 0": [0, 0, 0, 26, 43, 43, 61, 61, 94, 94, 107, 107, 114, 143, 146, 146, 160, 196, 196, 231, 231, 285, 285, 285, 305, 324, 324, 423, 431, 507, 507, 523, 523, 622, 750, 765], "ζ = 1/2*": [16, 16, 26, 38, 40, 40, 61, 61, 94, 94, 102, 112, 112, 148, 152, 152, 159, 189, 189, 233, 233, 279, 279, 285, 305, 327, 327, 424, 431, 506, 506, 523, 523, 622, 750, 764], "ζ = 1": [24, 24, 26, 37, 37, 61, 61, 65, 82, 94, 94, 117, 117, 154, 156, 168, 168, 173, 173, 236, 236, 273, 273, 284, 306, 330, 330, 424, 431, 506, 506, 524, 524, 622, 750, 764]}}, "density_of_states": {"bin_width_cm-1": 50, "percent_of_modes": [7, 11, 12, 10, 12, 8, 7, 5, 6, 5, 5, 3, 2, 1, 0, 2, 3, 1]}, "mean_frequency_cm-1": 285, "mean_frequency_by_element_cm-1": {"Ag": 78, "Ba": 130, "Ta": 169, "O": 400}, "debye_temperature_of_the_mean_frequency_K": 547, "widest_gap_cm-1": 10, "branch_groups": [{"branches": 34, "range_cm-1": [0, 704], "kinetic_energy_percent": {"O": 56, "Ag": 18, "Ta": 18}}, {"branches": 2, "range_cm-1": [714, 874], "kinetic_energy_percent": {"O": 99}}], "zero_point_energy_meV_per_atom": 53.0, "vibrational_free_energy_meV_per_atom": {"50 K": 52, "100 K": 49, "200 K": 34, "298 K": 10, "600 K": -102, "1000 K": -307}, "vibrational_entropy_J_per_K_mol_atoms": {"50 K": 3.9, "100 K": 9.5, "200 K": 19.4, "298 K": 27.1, "600 K": 42.7, "1000 K": 55.0}, "isochoric_heat_capacity_J_per_K_mol_atoms": {"50 K": 5.5, "100 K": 11.0, "200 K": 17.6, "298 K": 20.6, "600 K": 23.6, "1000 K": 24.4}, "isochoric_specific_heat_at_298_K_J_per_g_K": 0.299, "mean_on_site_force_constant_N_per_m": {"Ag": 57, "Ba": 154, "Ta": 419, "O": 182}, "rms_displacement_along_one_axis_at_298_K_Å": null, "rms_displacement_along_one_axis_at_0_K_Å": null, "rms_displacement_by_axis_at_298_K_Å": null}, "structure": {"cell": {"a": 3.998, "c": 21.282}, "sites": [["Ag", "4d", 0, 0.5, 0.25], ["Ba", "2a", 0, 0, 0], ["Ta", "4e", 0, 0, 0.3997], ["O", "2b", 0, 0, 0.5], ["O", "4e", 0, 0, 0.3109], ["O", "8g", 0, 0.5, 0.0928]], "relaxed_in": "r²SCAN", "starting_structure": "a calculated one from the Alexandria database"}, "ground_state": {"method": "r²SCAN", "program": "dft", "energy_above_hull_meV_per_atom": 71, "magnetic_order": "none"}, "notes_on_the_results": {"notes": ["No mode is imaginary at the wavevectors that were calculated. Between them the interpolation dips to 19i cm⁻¹ in a few modes, which is probably its own error. Calculated directly at q = (1/4, 1/4, 0), where it gave 11i, the lowest mode is 29 cm⁻¹. At its other dips, calculated directly, the lowest mode is 25 cm⁻¹ at q = (1/8, 0, 1/8).", "The optical frequencies at Γ are without the shift of the longitudinal modes, which takes none above the highest.", "The zone's boundary is listed only where a wave doubles the cell. The softest mode there has 100% of its kinetic energy on Ag, and moves the atoms mostly perpendicular to c. Ag moves furthest.", "The displacements are unsettled and may be far off, and the sums at 50 to 200 K are less sure than the rest, since they rest on the longest waves, which the interpolation makes too soft."]}, "run_times": {"this_property": ["r²SCAN single point, 3 runs (12 atoms): from 23 s (200 k-points) to 40 s (216 k-points) on 4 vCPUs (Intel Xeon), summing to 90 s.", "r²SCAN single point, 55 runs: from 11 s (12 atoms, 200 k-points) to 3.2 min (96 atoms, 27 k-points) on 16 vCPUs, summing to 50 min.", "r²SCAN DFPT permittivity and Born charges with their ground state (12 atoms, 100 k-points, further k-points of its own for the field's response): 20 s on 16 vCPUs (Intel Xeon).", "phonopy, phonon spectrum and thermal properties from given force constants (12 atoms): 4 s on 4 vCPUs (AMD EPYC).", "phonopy, phonon density of states from given force constants (12 atoms): 2 s on 4 vCPUs (AMD EPYC).", "phonopy, phonon dispersion from given force constants (12 atoms): 2 s on 4 vCPUs (AMD EPYC).", "Together these used 13 vCPU-hours."]}}